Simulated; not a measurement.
{"formula": "CoNi2Ir3", "space_group": "C2/m", "property": "orbital make-up of the electronic states", "method": {"name": "r²SCAN, with Löwdin's projections of the states", "program": "our DFT code", "known_error": "In our tests on 61 crystals, our DFT code and VASP agreed within 0.05 eV on a centre and 1 point on a share nine times in ten, but another choice of orbitals often changes a share by 10 to 60% of itself, and typically moves a centre by 0.1 eV, or by 0.3 for an early metal's d and 0.7 for a metal's p."}, "notes": ["Our DFT code projects the states on free atoms' orbitals, made orthogonal by Löwdin's method, and our own script averages over energy, so counts and shares are approximate.", "A shell's centre is the mean energy of the middle 80% of its filled states, over all its element's atoms, and its marks are the means around their 10% and 90% points. Its count includes its share of the bonds, so a formally empty shell has one too.", "Energies are from the Fermi level, and states are counted down to −12 eV. A shell may have gaps between its marks, so its centre is a mean and needn't be a level. Weight in a distant band can pull a mark far out, and the centre too.", "Densities of states are of both spins, and are converged to about 5%, except beside narrow peaks and in dips. Those at the Fermi level are averaged over about 0.1 eV, so beside a steep edge they take in its tail.", "The rest of the states lies in shells that aren't named, such as most elements' outer s, or in no orbital, as between the atoms. Most metals' empty p shells aren't projected on, so their neighbours' counts and shares take in part of that weight.", "These states are calculated without spin–orbit coupling, which would split Ir 5d.", "The remaining notes are on the crystal's structure and ground state.", "r²SCAN puts the magnetic metals Cr, Fe and Co too low in energy beside many of their compounds, so one that has been made can seem unstable, most of all where that element is among its competing phases.", "r²SCAN can give a metal moments that are too large, or that the real one lacks, and can choose the wrong order."], "structure": {"cell": {"a": 11.37, "b": 2.648, "c": 5.189, "beta": 101.39}, "sites": [["Co", "2a", 0, 0, 0], ["Ni", "4i", 0.3348, 0, 0.6679], ["Ir", "2c", 0, 0, 0.5], ["Ir", "4i", 0.333, 0, 0.1663]], "relaxed_in": "r²SCAN", "starting_structure": "a calculated one from the Alexandria database"}, "values": {"filled_shells": {"Co 3d": {"electrons_per_atom": 7.6, "centre_eV": -2.86, "lower_mark_eV": -5.1, "upper_mark_eV": -0.7}, "Ni 3d": {"electrons_per_atom": 8.7, "centre_eV": -2.16, "lower_mark_eV": -4.3, "upper_mark_eV": -0.7}, "Ir 5d": {"electrons_per_atom": 7.9, "centre_eV": -3.69, "lower_mark_eV": -6.4, "upper_mark_eV": -0.7}}, "states_at_the_fermi_level_per_eV_per_atom": 1.01, "mean_states_per_eV_per_atom_in_ranges_from_the_fermi_level": {"−1.5 to 0 eV": 1.42, "−0.3 to 0 eV": 1.09, "0 to 0.3 eV": 0.96, "0 to 1.5 eV": 0.86}, "shares_at_the_fermi_level_percent": {"Ir 5d": 47, "Ni 3d": 30, "Co 3d": 17, "the rest": 6}, "states_at_the_fermi_level_per_eV_per_atom_of_its_element": {"Co 3d": 1.01, "Ni 3d": 0.91, "Ir 5d": 0.96}}, "ground_state": {"method": "r²SCAN", "program": "our DFT code", "energy_above_hull_meV_per_atom": 34, "magnetic_order": "ferromagnetic"}, "notes_on_the_results": {"notes": ["Within 1.5 eV of the Fermi level the density of states, per eV and atom and averaged over about 0.1 eV, is highest (1.86) at the lower end of that range. Within 1.5 eV of the Fermi level it is lowest (0.41) at the upper end of that range."]}, "run_times": {"this_property": ["Our DFT code, r²SCAN single point with density of states (6 atoms, 1,372 k-points, 8,125-point k-mesh for the density of states, spin-polarised): 2.3 min on 16 vCPUs (Intel Xeon)."]}}